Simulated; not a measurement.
{"formula": "Cr2NiRh", "space_group": "P4/mmm", "property": "magnetic moments under pressure", "method": {"name": "r²SCAN, from cells of slightly less and more volume with the shape and atoms relaxed, at 0 K", "program": "dft", "known_error": "In our tests of r²SCAN on three strongly magnetic metals, the net moment's fall with pressure was within 12% of the measured one in two of them, but three times too small in YFe₂, and in 29 crystals whose d ln m/d ln V was 1 or more, another meta-GGA found no magnetic order in half, and typically differed by a factor of two in the rest."}, "notes": ["r²SCAN can give V, Cr or Mn moments that are too large, or that the real metal lacks, and may then make it far too soft. In one test, on ten metals in which a third or more of the atoms were of those elements and had at least 1 μB, three bulk moduli were 24 to 43% below the measured ones, and the rest within 18%.", "The remaining notes are on the crystal's structure and ground state.", "r²SCAN puts the magnetic metals Cr, Fe and Co too low in energy beside many of their compounds, so one that has been made can seem unstable, most of all where that element is among its competing phases.", "r²SCAN can give a metal moments that are too large, or that the real one lacks, and can choose the wrong order.", "r²SCAN's large moments on Cr made several metals' volumes over 5% too large in our tests."], "values": {"log_moment_slope_with_log_volume": 1.43, "hydrostatic_bulk_modulus_GPa": 169}, "structure": {"cell": {"a": 3.683, "c": 3.715}, "sites": [["Cr", "2e", 0, 0.5, 0.5], ["Ni", "1a", 0, 0, 0], ["Rh", "1c", 0.5, 0.5, 0]], "relaxed_in": "r²SCAN", "starting_structure": "a calculated one from the Alexandria database"}, "ground_state": {"method": "r²SCAN", "program": "dft", "energy_above_hull_meV_per_atom": 5, "magnetic_order": "antiferromagnetic"}, "notes_on_the_results": {"notes": ["With 2% less and more volume (steps of 0.02 in ln V), and the shape and atoms relaxed, in the same magnetic order, the pressure changes by +3.53 and −3.22 GPa, which is a bulk modulus of 169 GPa. Each 1% of volume changes a by 0.37% and c by 0.25%.", "The integral of the spin density's size, which is 1.57 μB per atom, changes by −2.95% when squeezed and by +2.79% when stretched, so d ln m/d ln V is 1.43."]}, "run_times": {"this_property": ["r²SCAN relaxation in a fixed cell, 5 runs (4 atoms, 4,056 k-points, spin-polarised, 1 step): 15 to 20 s each on 16 vCPUs (AMD EPYC), summing to 89 s."]}}